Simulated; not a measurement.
{"formula": "SrSiO3", "space_group": "P2_1/c", "property": "orbital make-up of the electronic states", "method": {"name": "r²SCAN, with Löwdin's projections of the states", "program": "our DFT code", "known_error": "In our tests on 61 crystals, our DFT code and VASP agreed within 0.05 eV on a centre and 1 point on a share nine times in ten, but another choice of orbitals often changes a share by 10 to 60% of itself, and typically moves a centre by 0.1 eV, or by 0.3 for an early metal's d and 0.7 for a metal's p."}, "notes": ["Our DFT code projects the states on free atoms' orbitals, made orthogonal by Löwdin's method, and our own script averages over energy, so counts and shares are approximate.", "A shell's centre is the mean energy of the middle 80% of its filled states, over all its element's atoms, and its marks are the means around their 10% and 90% points. Its count includes its share of the bonds, so a formally empty shell has one too.", "What a shell has below the lowest energy that is counted, as in the 2s bands of N, O and F, is left out, so its count can be short.", "Energies are from the valence-band top, and states are counted down to −12 eV. A shell may have gaps between its marks, so its centre is a mean and needn't be a level. Weight in a distant band can pull a mark far out, and the centre too.", "The shares of the highest filled and the lowest empty state are means over any states that are degenerate with them. Those within 0.3 eV can differ, since a flatter band nearby can outweigh that state.", "The empty d shell of Sr is projected on for the shares, and not for the counts.", "The d shell of Sr is wide enough to take in part of the neighbours' states, so its weight in the filled states can be too high.", "The remaining notes are on the crystal's structure and ground state.", "The measured crystal that matches it was made under high pressure, and may be only metastable at normal pressure.", "A real form can lie above another if it is made at high pressure or temperature. DFT can also misrank two forms, as r²SCAN puts rutile above anatase, and hcp Co above bcc.", "The gap in r²SCAN is typically 20 to 30% too narrow, by our tests."], "caution": "Some of these results are doubtful; see the notes after them.", "values": {"filled_shells": {"Si 3p": {"electrons_per_atom": 0.9, "centre_eV": -4.0, "lower_mark_eV": -6.9, "upper_mark_eV": -1.5}, "O 2p": {"electrons_per_atom": 5.2, "centre_eV": -2.17, "lower_mark_eV": -5.4, "upper_mark_eV": -0.4}}, "shares_within_0.3_eV_of_the_valence_band_top_percent": {"O 2p": 95, "Sr 4d": 3, "Si 3p": 1, "the rest": 2}, "shares_within_0.3_eV_of_the_conduction_band_bottom_percent": {"Sr 4d": 3, "O 2p": 3, "Si 3p": 1, "the rest": 93}, "shares_of_the_highest_filled_state_percent": {"O 2p": 95, "Sr 4d": 2, "Si 3p": 1, "the rest": 2}, "shares_of_the_lowest_empty_state_percent": {"Sr 4d": 2, "O 2p": 1, "Si 3p": 1, "the rest": 96}}, "structure": {"cell": {"a": 7.476, "b": 6.079, "c": 13.487, "beta": 117}, "sites": [["Sr", "4e", 0.2151, 0.0994, 0.1256], ["Sr", "4e", 0.2565, 0.5907, 0.3404], ["Si", "4e", 0.1586, 0.0881, 0.4081], ["Si", "4e", 0.4505, 0.6498, 0.1183], ["O", "4e", 0.0122, 0.6163, 0.8529], ["O", "4e", 0.0564, 0.176, 0.8997], ["O", "4e", 0.3072, 0.0898, 0.3441], ["O", "4e", 0.318, 0.0596, 0.5422], ["O", "4e", 0.3979, 0.629, 0.5471], ["O", "4e", 0.4333, 0.6737, 0.2312]], "relaxed_in": "r²SCAN", "starting_structure": "a measured one from the Crystallography Open Database"}, "ground_state": {"method": "r²SCAN", "program": "our DFT code", "energy_above_hull_meV_per_atom": 26, "magnetic_order": "none"}, "notes_on_the_results": {"notes": ["The rest of the states lies in shells that aren't named, such as most elements' outer s, or in no orbital, as between the atoms. At the conduction-band bottom it is so large that the named shells are a poor description. Most metals' empty p shells aren't projected on, so their neighbours' counts and shares take in part of that weight.", "The remaining notes are on the crystal's structure and ground state.", "The crystal lies 26 meV per atom above another structure of this formula, a measured one (COD 2006166) in space group C2/c."]}, "run_times": {"this_property": ["Our DFT code, r²SCAN single point with density of states, 2 runs (40 atoms, 48 k-points, 360-point k-mesh for the density of states): 70 to 80 s each on 16 vCPUs (AMD EPYC).", "Of these, the runs added for the analysis of the shells (methods run: r²SCAN) used 21 vCPU-minutes.", "Of these, the runs added for the analysis of the band edges (methods run: r²SCAN) used 19 vCPU-minutes.", "A calculation may also rest on runs that weren't added for it."]}}